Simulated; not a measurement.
{"defect": "a vacancy of O", "place": "4.6 Å into the amorphous HfO₂ from interface 1, monolayer WSe₂ under amorphous HfO₂", "stack": "amorphous HfO₂ on monolayer WSe₂", "series": ["the O vacancy in a stack of amorphous HfO₂ on monolayer WSe₂, by its depth at interface 1, monolayer WSe₂ under amorphous HfO₂"], "model": "The clean cell has 210 atoms and is 13.2 × 11.4 Å in the plane. It repeats 6 Å of monolayer WSe₂ and 14 Å of amorphous HfO₂, with no vacuum. The periodic stack alternates unstrained monolayer WSe₂ with amorphous HfO₂, whose outermost O atoms are 12 Å apart, across van der Waals gaps. Two Se atoms have weak bonds, of 3.2 and 3.3 Å, to exposed Hf. The oxide's faces have 2.7 hydroxyl groups per nm². The oxide was melted and quenched alone, between flat walls, on the learned potential NEP89, and then annealed on the learned potential PET-MAD, while a restraint kept the film from polarising along the normal. This one was chosen from 8 that r²SCAN+rVV10 relaxed, by their energies, gaps, built-in fields and odd coordinations. r²SCAN+rVV10 aged it by keeping whichever of 126 local disturbances lowered it, and relaxed its atoms and its period. It is one model of many possible local structures.", "method": "Plane-wave PAW DFT in our DFT code, with waves that fade out about a cutoff of 510 eV and end at 561, the one k-point (¼, ¼, ¼) and 0.01 eV of Gaussian smearing. The meta-GGA r²SCAN and the screened hybrid HSE06 each relaxed all the atoms, at a fixed lattice. In this stack r²SCAN has rVV10 and HSE06 has D3(BJ), and the others have no dispersion. In the model that corrects for periodic images, the sheet has its bulk crystal's permittivities over one layer's spacing, and a further 0.6 Å of vacuum, with smoothed edges, parts it from the insulator on each side. That width was fitted to the far atoms' potentials in 58 charged states of such stacks with glasses, and in five with h-BN. The learned potential PET-MAD, which knows no charge, relaxed 40 starts near this site and proposed 12 forms. Rough neutral single points, and then the relaxed states' orbitals, suggested which charges could be stable with the Fermi level between about -1.6 and 3.2 eV on HSE06's scale below. No charge past ±4 was tried, nor past ±2 in a cell that differs from the clean one only by an O atom or an added H. r²SCAN relaxed the likeliest forms, and some that were built by rule, with the charge +2, +1 or 0. In each charge that it held, it also relaxed any new form among the lowest two that another learned potential found from those forms and 32 or more distortions. That search had two rounds, whose starts and forms are counted together, repeats included. The second had more and other distortions, and handed up to twice as many forms to r²SCAN. HSE06 relaxed the lowest of them and further starts, with the charge +2, +1 or 0. Each charge's lowest state was then solved again, in every functional, with a free spin and a search for lower electronic states. A charge counts only if it stays at the defect. Its periodic images are removed by this study's own solution of Komsa and Pasquarello's model, with a Gaussian charge and a fitted dipole between layers of calculated permittivity, lined up at the far atoms. As a check, HSE06 relaxed each state again in a cell of twice the area, without that search. A layer's band edges are calculated apart, in the same functional on a k-mesh, and lined up by the potential at its inner atoms. They are the bulk material's, and lack a thin layer's confinement, though a monolayer's are those of the lone sheet. A crystal's have r²SCAN's shift from spin–orbit coupling, which nothing else has, and a glass's lie in the tails of its bands. No energy has vibrations or temperature.", "known_errors": "Against 10 measured levels of dangling bonds at Si and SiC under SiO₂, HSE06 was 0.58 eV off on average (28% of the gap). That failed our check, as it did no better between like cases than predicting no change. On Si its +1/0 levels were on average 0.31 eV too low (28%), and its 0/−1 levels 0.13 eV too high (12%). On SiC those of a C adatom over a second-layer C, which may not be the measured centre, were 2.01 eV too high (62%). Against 46 measured levels of main-group defects in bulk crystals, placed in the middle of such stacks' channels, HSE06 gave a value for 43, and was 0.13 eV off on average (7% of the gap). That missed our marks, but beat predicting no change between like cases. Against 24 measured levels of transition metals placed likewise, HSE06 was 0.18 eV off on average (13% of the gap). That passed our check. Against 9 measured levels in insulators, which are less surely assigned, HSE06 gave a value for 7, and was 0.54 eV off on average (8% of the insulator's calculated gap), mostly too low. That missed our marks, but beat predicting no change between like cases. Against 36 measured valence offsets at insulators, HSE06 was 0.73 eV off on average (36% of their size), mostly too low. That missed our marks, but beat predicting no change between like cases. HSE06's isotropic hyperfine couplings were a median of 22% from 9 measured ones. That missed our marks, but beat predicting no change between like cases. A 4×4 k-mesh moved r²SCAN's formation energies of seven defects by up to 0.03 eV (about 1%) in a stack on Si that is 12 Å wide, and a Si vacancy's by 0.18 eV (about 5%) in one of 11 Å. The search for forms had one round unless the method says two, and it can miss a lower one, above all in a glass. After one round, a harder search put some charge over 0.1 eV lower in r²SCAN in 18 of 70 random defects, by 0.55 eV on average (19% of those formation energies) and up to 1.3. After two, a third round did so in 8 of 50 others, by 0.47 eV on average (23% of those formation energies) and up to 1.0. A state with fewer than two unpaired electrons had our DFT code's light search for lower electronic states, and its standard one lowered none of 180 such states. In 139 defects, VASP's r²SCAN levels on the same structures differed by 0.02 eV on average (0.8% of the first layer's HSE06 gap).", "notes": ["No vacancy was annealed. An ionic glass can close up around an ionised one, so charge +2 may reach lower forms, which would raise its levels. In two bulk cells of amorphous IGZO, anneals gained 0.5 to 0.9 eV, though much of that may have been the glass's own ageing.", "The defect may have further levels in its own layer's wider gap, since a charge whose orbital lies in the bands of monolayer WSe₂ can't be kept on it here.", "At a level outside the gap of monolayer WSe₂, one of the two charges would in time give its carrier to those bands. It stays at the defect here, since this thin cell's gap is wider or its own atoms hold it.", "In the cell of twice the area, the stack rearranged far from the defect in charge +2, so that gives no check."], "conventions": "Edges, levels and orbitals count from each functional's own valence edge of monolayer WSe₂, where that layer comes nearest to the defect. A formation energy has the Fermi level there, and exchanges atoms with O₂ molecules. Atoms keep their numbers in the clean stack. The near atoms' places count from the defect's centre, with z across the layers. Each is at its periodic image nearest that, so a bond may cross the cell's edge. An IAO charge is an atom's charge in our DFT code's intrinsic atomic orbitals. A distortion leaves out any shift of the whole sheet against the film.", "the_site_in_the_clean_stack_in_HSE06": {"atoms": [{"atom": "O157", "bonds_angstrom": ["Hf 2.122", "Hf 2.164", "Hf 2.359", "Hf 2.398"], "bond_angles_degrees": [86.9, 95.4, 96.0, 102.0, 121.9, 157.2], "iao_charge": -0.83}], "distances_between_its_neighbours_angstrom": [3.11, 3.33, 3.38, 3.52, 3.75, 4.66]}, "band_edges_eV": {"HSE06": {"monolayer WSe₂": {"valence": 0.0, "conduction": 1.75}, "amorphous HfO₂": {"valence": -2.34, "conduction": 3.21}}, "HISS": {"monolayer WSe₂": {"valence": 0.0, "conduction": 1.82}, "amorphous HfO₂": {"valence": -2.88, "conduction": 3.48}}, "TASK": {"monolayer WSe₂": {"valence": 0.0, "conduction": 1.49}, "amorphous HfO₂": {"valence": -1.86, "conduction": 3.45}}, "r²SCAN": {"monolayer WSe₂": {"valence": 0.0, "conduction": 1.41}, "amorphous HfO₂": {"valence": -1.8, "conduction": 2.61}}}, "lowest held charges as the Fermi level rises through the gap of monolayer WSe₂": {"HSE06": ["+2", "0"], "HISS": ["+2"], "TASK": ["+2"], "r²SCAN": ["+2"]}, "charge_transition_levels": [{"charges": "+2/+1", "eV": {"HSE06": 1.91, "HISS": 2.01, "TASK": 2.09, "r²SCAN": 1.68}, "against monolayer WSe₂": {"over the conduction edge": ["HSE06", "HISS", "TASK", "r²SCAN"]}, "in_HSE06": {"both_charges_can_be_the_lowest": false, "mass_weighted_distortion_angstrom_root_u": 15.6, "note": "The two charges differ in their bonds, so the distortion and any relaxation energy include that rebonding, which may have a barrier.", "note_on_the_distortion": "Its largest move is O190's, about 8 Å from the defect, and may be a rearrangement of the stack's own. The atoms within 5 Å of the defect give 9.0 Å√u.", "from the edges of monolayer WSe₂, eV": {"over_valence": 1.91, "under_conduction": -0.16}, "from the edges of amorphous HfO₂, eV": {"over_valence": 4.25, "under_conduction": 1.3}, "at the fixed atoms of charge +1": {"vertical_level_eV": 0.25, "relaxation_energy_eV": 1.66}}}, {"charges": "+2/0", "eV": {"HSE06": 1.73, "HISS": 1.84, "TASK": 1.85, "r²SCAN": 1.5}, "against monolayer WSe₂": {"in the gap": ["HSE06"], "over the conduction edge": ["HISS", "TASK", "r²SCAN"]}, "in_HSE06": {"both_charges_can_be_the_lowest": true, "note": "The two charges differ in their bonds, so the distortion and any relaxation energy include that rebonding, which may have a barrier.", "from the edges of monolayer WSe₂, eV": {"over_valence": 1.73, "under_conduction": 0.02}, "from the edges of amorphous HfO₂, eV": {"over_valence": 4.07, "under_conduction": 1.48}}}, {"charges": "+1/0", "eV": {"HSE06": 1.55, "HISS": 1.67, "TASK": 1.62, "r²SCAN": 1.33}, "against monolayer WSe₂": {"in the gap": ["HSE06", "HISS", "r²SCAN"], "over the conduction edge": ["TASK"]}, "in_HSE06": {"both_charges_can_be_the_lowest": false, "from the edges of monolayer WSe₂, eV": {"over_valence": 1.55, "under_conduction": 0.2}, "from the edges of amorphous HfO₂, eV": {"over_valence": 3.89, "under_conduction": 1.66}, "at the fixed atoms of charge 0": {"vertical_level_eV": 0.57, "relaxation_energy_eV": 0.98}, "eV in a cell of twice the area": 1.59}}], "U = E(q+1) + E(q−1) − 2E(q), in eV, by q": {"+1": {"HSE06": -0.36, "HISS": -0.33, "TASK": -0.48, "r²SCAN": -0.35}}, "charge_states": [{"charge": "+2", "formation_energy_eV": {"HSE06": 2.8, "HISS": 2.77, "r²SCAN": 3.47}, "in_HSE06": {"net_spin_moment_mu_B": 0, "atoms": [{"atom": "Hf73", "bonds_angstrom": {"O185": 1.981, "O173": 2.044, "O197": 2.048, "O193": 2.062, "O132": 2.107, "O152": 2.357}, "iao_charge": 1.51, "iao_charge_in_the_clean_stack": 1.49}, {"atom": "Hf58", "bonds_angstrom": {"O136": 2.02, "O176": 2.051, "O145": 2.059, "O101": 2.133, "O151": 2.163, "O152": 2.242}, "iao_charge": 1.52, "iao_charge_in_the_clean_stack": 1.53}, {"atom": "Hf84", "bonds_angstrom": {"O127": 1.984, "O179": 2.013, "O192": 2.045, "O121": 2.128, "O173": 2.134, "O152": 2.288}, "iao_charge": 1.52, "iao_charge_in_the_clean_stack": 1.55}, {"atom": "Hf87", "bonds_angstrom": {"O107": 1.891, "O176": 2.084, "O110": 2.136, "O197": 2.146, "O161": 2.22, "O132": 2.264}, "iao_charge": 1.52, "iao_charge_in_the_clean_stack": 1.54}, {"atom": "Hf51", "bonds_angstrom": {"O195": 1.92, "O106": 2.107, "O189": 2.121, "O174": 2.15, "O140": 2.301, "O126": 2.319, "O139": 2.494}, "iao_charge": 1.58, "iao_charge_in_the_clean_stack": 1.57}, {"atom": "O122", "bonds_angstrom": {"Hf68": 1.956, "Hf86": 1.994}, "bond_angles_degrees": [102.0], "iao_charge": -0.73, "iao_charge_in_the_clean_stack": -0.77}, {"atom": "Hf59", "bonds_angstrom": {"O105": 1.973, "O125": 2.093, "O154": 2.115, "O201": 2.136, "O124": 2.307, "O190": 2.35, "Se37": 3.2}, "iao_charge": 1.58, "iao_charge_in_the_clean_stack": 1.58}, {"atom": "O137", "bonds_angstrom": {"Hf69": 1.999, "Hf76": 2.038, "Hf67": 2.207}, "bond_angles_degrees": [101.3, 124.1, 130.3], "iao_charge": -0.76, "iao_charge_in_the_clean_stack": -0.82}], "distances_across_the_defect_angstrom": {"Hf73–Hf84": 3.31, "Hf73–Hf87": 3.39, "Hf58–Hf87": 3.44, "Hf73–Hf58": 3.79, "Hf58–Hf84": 4.09, "Hf84–Hf87": 4.82}, "new_bonds_angstrom": {"Hf59–O190": 2.35, "Hf72–O199": 2.6, "Hf73–O152": 2.36, "Hf91–O163": 2.37}, "broken_bonds_angstrom": {"Hf51–O122": 2.87, "Hf59–O137": 2.92, "Hf62–O178": 3.36, "Hf65–O183": 2.99, "Hf80–O163": 2.89}, "largest_move_of_a_host_atom_angstrom": {"within 5 Å": 0.96, "beyond": 0.83}, "included_correction_for_periodic_images_eV": 0.2, "near_atoms_angstrom": {"O152": [-1.62, 0.01, 0.52], "O197": [1.12, -1.2, -0.68], "Hf73": [-0.85, -1.62, -1.01], "O132": [-0.54, 0.09, -2.2], "Hf87": [1.58, 0.66, -1.64], "Hf58": [-1.22, 2.08, -0.24], "Hf84": [-0.63, -1.11, 2.25], "O179": [0.16, 0.72, 2.52], "O176": [0.4, 2.37, -1.46], "O173": [-1.24, -2.53, 0.78], "O151": [0.34, 2.97, 0.96], "O192": [1.01, -2.29, 1.97], "Hf72": [2.82, -1.76, 0.42], "O142": [2.94, -0.22, 1.72], "O136": [-2.78, 1.52, -1.39], "O110": [3.37, -0.12, -0.78], "O161": [2.88, 2.19, -0.69], "O185": [-2.38, -1.72, -2.27], "O145": [-2.23, 2.74, 1.43], "O193": [-0.3, -3.58, -1.27], "O121": [-2.7, -1.49, 2.58], "O107": [2.59, 1.0, -3.21], "O101": [-1.97, 3.98, -0.87], "O127": [-0.69, -1.64, 4.17], "O189": [4.75, -2.17, -0.13], "Hf68": [-4.31, -2.42, -1.89], "O174": [3.46, -4.2, -2.19], "O195": [4.83, -2.03, -3.33], "Hf51": [5.34, -3.19, -1.89], "Hf69": [1.45, 4.98, 4.06], "O126": [-6.3, -1.53, -1.45], "O139": [4.75, -4.72, 0.0], "Hf76": [1.73, 2.16, 6.22], "O122": [-5.3, -3.54, -3.16], "O140": [-6.01, -3.85, -0.69], "O137": [2.1, 4.1, 5.74], "O105": [-0.27, 5.41, 5.46], "Hf86": [-5.39, -5.28, -2.19], "O124": [-1.89, 3.7, 6.97], "O106": [5.82, -5.12, -2.6], "O201": [0.66, 3.13, 7.8], "O125": [0.38, -4.32, 7.63], "Hf59": [-0.09, 5.09, 7.4], "Hf67": [3.86, 4.54, 6.99], "O190": [2.19, 5.51, 7.75], "O154": [-1.93, -5.44, 7.9], "Se37": [0.24, 4.98, -9.55]}}, "higher_forms_without_the_electronic_search": {"r²SCAN": [{"eV_higher": 0.05, "net_spin_moment_mu_B": 0, "new_bonds_angstrom": {"Hf58–O132": 2.43, "Hf72–O199": 2.54, "Hf73–O152": 2.33, "Hf91–O163": 2.46}, "broken_bonds_angstrom": {"Hf62–O178": 3.18, "Hf65–O183": 2.93, "Hf80–O163": 2.85}}]}}, {"charge": "+1", "formation_energy_eV": {"HSE06": 4.71, "HISS": 4.78, "r²SCAN": 5.14}, "in_HSE06": {"net_spin_moment_mu_B": 1, "atoms": [{"atom": "Hf73", "bonds_angstrom": {"O185": 1.996, "O193": 2.026, "O197": 2.036, "O173": 2.047, "O132": 2.095}, "iao_charge": 1.35, "iao_charge_in_the_clean_stack": 1.49}, {"atom": "Hf58", "bonds_angstrom": {"O136": 2.03, "O176": 2.072, "O145": 2.088, "O151": 2.142, "O152": 2.156, "O101": 2.169}, "iao_charge": 1.44, "iao_charge_in_the_clean_stack": 1.53}, {"atom": "Hf84", "bonds_angstrom": {"O127": 2.033, "O179": 2.046, "O173": 2.124, "O192": 2.131, "O152": 2.149, "O121": 2.156}, "iao_charge": 1.45, "iao_charge_in_the_clean_stack": 1.55}, {"atom": "Hf87", "bonds_angstrom": {"O107": 1.9, "O176": 2.085, "O110": 2.152, "O197": 2.194, "O132": 2.227, "O161": 2.284}, "iao_charge": 1.46, "iao_charge_in_the_clean_stack": 1.54}], "distances_across_the_defect_angstrom": {"Hf73–Hf87": 3.25, "Hf73–Hf84": 3.41, "Hf58–Hf87": 3.49, "Hf58–Hf84": 3.81, "Hf73–Hf58": 3.94, "Hf84–Hf87": 4.74}, "largest_move_of_a_host_atom_angstrom": {"within 5 Å": 0.33, "beyond": 0.19}, "hirshfeld_spins": {"Hf73": 0.24, "Hf84": 0.15, "Hf58": 0.14, "Hf87": 0.12}, "hyperfine_couplings_MHz": [{"atom": "Hf73", "isotope": "Hf-177", "isotropic": 141.4, "principal_values": [134.1, 135.9, 154.4]}, {"atom": "Hf58", "isotope": "Hf-177", "isotropic": 44.1, "principal_values": [38.5, 41.6, 52.2]}, {"atom": "O152", "isotope": "O-17", "isotropic": -29.8, "principal_values": [-42.7, -23.5, -23.3]}, {"atom": "Hf87", "isotope": "Hf-177", "isotropic": 15.0, "principal_values": [7.8, 9.0, 28.2]}], "localised_orbitals": [{"eV": 0.6, "spin": "up", "filling": 1.0, "share_on_the_near_atoms": 0.88, "largest_shares": {"Hf73": 0.18, "O152": 0.11, "Hf58": 0.1, "Hf84": 0.1}}, {"eV": 2.29, "spin": "down", "filling": 0.0, "share_on_the_near_atoms": 0.47, "largest_shares": {"Hf73": 0.1, "Hf58": 0.06, "Hf84": 0.06, "Hf87": 0.05}}], "included_correction_for_periodic_images_eV": 0.05, "near_atoms_angstrom": {"O152": [-1.94, 0.33, 0.94], "Hf73": [-0.67, -1.71, -1.22], "O197": [1.36, -1.52, -1.21], "Hf58": [-1.2, 2.05, -0.14], "Hf87": [1.56, 0.6, -1.72], "Hf84": [-0.73, -0.99, 2.11], "O132": [-0.47, -0.01, -2.42], "O179": [0.18, 0.77, 2.62], "O176": [0.38, 2.3, -1.45], "O173": [-1.26, -2.4, 0.62], "O192": [0.99, -2.23, 1.85], "O151": [0.38, 2.93, 1.0], "Hf72": [2.76, -1.78, 0.31], "O142": [2.88, -0.25, 1.7], "O136": [-2.68, 1.5, -1.42], "O110": [3.34, -0.13, -0.77], "O185": [-2.37, -1.73, -2.26], "O161": [2.9, 2.18, -0.76], "O193": [-0.3, -3.7, -1.29], "O145": [-2.16, 2.94, 1.49], "O121": [-2.77, -1.55, 2.54], "O107": [2.6, 1.04, -3.25], "O127": [-0.69, -1.55, 4.07], "O101": [-1.89, 3.97, -0.87]}}, "change of HSE06's formation energy in a cell of twice the area, eV": -0.04}, {"charge": "0", "formation_energy_eV": {"HSE06": 6.26, "HISS": 6.45, "r²SCAN": 6.47}, "in_HSE06": {"net_spin_moment_mu_B": 0, "atoms": [{"atom": "Hf73", "bonds_angstrom": {"O185": 2.016, "O197": 2.029, "O193": 2.069, "O132": 2.095, "O173": 2.098}, "iao_charge": 1.19, "iao_charge_in_the_clean_stack": 1.49}, {"atom": "Hf58", "bonds_angstrom": {"O136": 2.027, "O176": 2.085, "O145": 2.118, "O152": 2.136, "O151": 2.143, "O101": 2.342}, "iao_charge": 1.34, "iao_charge_in_the_clean_stack": 1.53}, {"atom": "Hf84", "bonds_angstrom": {"O179": 2.07, "O152": 2.093, "O127": 2.095, "O173": 2.11, "O192": 2.173, "O121": 2.189}, "iao_charge": 1.37, "iao_charge_in_the_clean_stack": 1.55}, {"atom": "Hf87", "bonds_angstrom": {"O107": 1.919, "O176": 2.079, "O110": 2.148, "O132": 2.223, "O197": 2.231, "O161": 2.34}, "iao_charge": 1.41, "iao_charge_in_the_clean_stack": 1.54}], "distances_across_the_defect_angstrom": {"Hf73–Hf87": 3.15, "Hf73–Hf84": 3.31, "Hf58–Hf87": 3.41, "Hf58–Hf84": 3.6, "Hf73–Hf58": 3.79, "Hf84–Hf87": 4.67}, "largest_move_of_a_host_atom_angstrom": {"within 5 Å": 0.15, "beyond": 0.08}, "localised_orbitals": [{"eV": 0.85, "spin": "both", "filling": 1.0, "share_on_the_near_atoms": 0.88, "largest_shares": {"Hf73": 0.21, "Hf58": 0.14, "Hf84": 0.12, "Hf87": 0.09}}], "included_correction_for_periodic_images_eV": 0.0, "near_atoms_angstrom": {"Hf73": [-0.6, -1.66, -1.22], "Hf58": [-1.13, 1.93, -0.1], "O152": [-2.04, 0.4, 1.08], "Hf84": [-0.74, -0.96, 2.02], "Hf87": [1.54, 0.59, -1.75], "O197": [1.43, -1.61, -1.35], "O132": [-0.43, -0.05, -2.55], "O179": [0.18, 0.79, 2.64], "O176": [0.39, 2.3, -1.48], "O173": [-1.3, -2.42, 0.61], "O192": [1.0, -2.24, 1.82], "O151": [0.42, 2.92, 1.0], "Hf72": [2.72, -1.76, 0.28], "O136": [-2.63, 1.49, -1.39], "O142": [2.9, -0.25, 1.71], "O110": [3.33, -0.11, -0.78], "O185": [-2.37, -1.71, -2.17], "O161": [2.93, 2.2, -0.77], "O193": [-0.28, -3.71, -1.22], "O145": [-2.11, 2.95, 1.47], "O121": [-2.78, -1.58, 2.53], "O107": [2.61, 1.07, -3.27], "O127": [-0.68, -1.55, 4.03], "O101": [-1.89, 4.0, -0.89]}}, "change of HSE06's formation energy in a cell of twice the area, eV": 0.0, "higher_forms_without_the_electronic_search": {"r²SCAN": [{"eV_higher": 0.21, "net_spin_moment_mu_B": 0, "new_bonds_angstrom": {"Hf84–O197": 2.34}, "broken_bonds_angstrom": {"Hf91–O113": 2.93}}]}}], "to_add_to_HSE06's_formation_energies_eV": {"with O from amorphous HfO₂ that is in equilibrium with the element Hf": -5.25}, "agreement_of_the_functionals": {"formation_energies_of_one_sign": "3 of 3"}, "run_times": ["r²SCAN relaxation in our DFT code, 14 runs (209 to 210 atoms): 117 to 1,732 s each on 16 vCPUs (AMD EPYC, AMD EPYC 9755, Intel Xeon, Intel Xeon Platinum 8488C).", "search of the defect's forms with the learned potential PET-MAD, 2 runs (209 atoms): 229 to 276 s each on 16 vCPUs (AMD EPYC).", "r²SCAN single point with a search for lower states in our DFT code, 4 runs (209 to 210 atoms): 301 to 370 s each on 32 vCPUs (AMD EPYC).", "r²SCAN rough single points on the proposed forms in our DFT code, 3 runs (209 atoms): 142 to 376 s each on 16 vCPUs (AMD EPYC 9755, Intel Xeon).", "relaxations with a learned potential, and not DFT, 6 runs (209 atoms): 9 to 24 s each on one shared H100.", "HSE06 relaxation in our DFT code, 2 runs (210 to 420 atoms): 37 to 58 s each on one H200.", "HSE06 single point with a search for lower states in our DFT code (210 atoms): 66 s on one H200.", "HSE06 relaxation in our DFT code, 3 runs (209 atoms): 749 to 1,549 s each on 32 vCPUs (AMD EPYC, Intel Xeon).", "HSE06 single point with a search for lower states in our DFT code, 5 runs (209 atoms): 1,333 to 3,455 s each on 32 vCPUs (AMD EPYC, Intel Xeon).", "HISS single point with a search for lower states in our DFT code, 3 runs (209 atoms): 1,312 to 4,827 s each on 32 vCPUs (AMD EPYC, Intel Xeon).", "HISS single point with a search for lower states in our DFT code (210 atoms): 122 s on one H200.", "TASK single point with a search for lower states in our DFT code, 4 runs (209 to 210 atoms): 364 to 1,002 s each on 32 vCPUs (AMD EPYC, Intel Xeon).", "HSE06 relaxation in our DFT code, 3 runs (419 atoms): 86 to 169 s each on one H100."]}